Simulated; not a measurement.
{"material": "amorphous Ge₀.₉Ga₀.₁O₁.₉₅ on 4H-SiC", "family": "amorphous insulators on GaN and silicon carbide", "design": {"channel": "4H-SiC", "host": "Ge", "guest": "Ga", "share": 0.1, "nitrogen": 0}, "what": "one cell of amorphous Ge₀.₉Ga₀.₁O₁.₉₅", "formula": "Ga4Ge35O76", "method": "Quenched from the melt with the learned potential PET-MAD, which also gave the vibrations, and relaxed with its cell in r²SCAN (our DFT code). The gap with vibrations is from one snapshot, so its difference from the gap at rest is noisy. A gap is at Γ. It passes over one filled level for every 20 anions, and up to as many empty ones that are spread over fewer than ten atoms. The optical permittivity is from r²SCAN in VASP.", "check_against_measurements": {"summary": "Barriers for holes were compared with 18 photoemission values from three groups, mostly of simple oxides on GaN. A change of insulator within one group's values was 0.63 eV off, against 1.03 eV for predicting no change, but among the metal oxides alone it was hardly better than predicting no change. Barriers for electrons failed the same check (1.6 eV off, no better than no change), and oxynitrides, the interface's own dipole and the other properties are unchecked.", "properties": {"barrier for holes": {"bar": "missed, with an error in a change of 0.63 eV, where 0.5 was allowed and predicting no change gives 1.03", "least_change_taken_as_resolved": "0.65 eV"}}, "failed": {"barrier for electrons": "an error in a change of 1.63 eV, against a bar of 0.50 and 1.60 for predicting no change"}}, "known_limit": "Against 12 measured cases on GaN and SiC, ten of this method's conduction edges were within about 0.8 eV, as often high as low. MgO's was about 3 eV too low, and that of an oxide of Al and Ti 1.5 eV too high. So a change in the barrier for electrons between insulators was no better than predicting none.", "caveats": ["By our own rule, a cell is partly crystallised if its cations' strongest Bragg peak is over half a perfect crystal's. Glassy ones have 0.15 to 0.4 of it, and some lie between.", "The hybrid's gaps of these glasses can miss those of real films by about 2 eV either way. Silica's is 9.9 eV against a measured 8.9 (Afanas'ev and Stesmans, 2000), and MgO's barriers on GaN are 2.3 eV for holes and 0.1 for electrons, against a measured 1.2 and 2.8 (Supardan and colleagues, 2019)."], "quench_ps": 14.4, "partly_crystallised": false, "density_g_cm3": 3.537, "optical_permittivity_zz": 2.515, "gap_ev": {"r2scan": 3.587, "hse06": 4.774, "dielectric_dependent_pbe0": 7.094, "dielectric_dependent_pbe0_with_vibrations": 6.702}, "cations": {"Ga": {"anions_around": 4.5, "median_bond_angstrom": 1.922}, "Ge": {"anions_around": 4.143, "median_bond_angstrom": 1.75}}, "largest_force_left_ev_angstrom": 0.025, "structure_from_learned_potential": {"lattice_angstrom": [[12.331, 0.0, 0.0], [0.0, 12.331, 0.0], [0.0, 0.0, 12.331]], "sites_fractional": [["Ge", 0.6381, 0.3861, 0.0968], ["Ge", 0.4657, 0.7144, 0.5341], ["Ge", 0.2839, 0.264, 0.8915], ["Ga", 0.8385, 0.607, 0.4533], ["Ge", 0.97, 0.0655, 0.2647], ["O", 0.3657, 0.7343, 0.63], ["O", 0.4208, 0.2778, 0.3364], ["O", 0.1715, 0.6883, 0.5048], ["Ge", 0.1613, 0.6853, 0.8631], ["O", 0.3519, 0.8885, 0.2584], ["O", 0.796, 0.0165, 0.0175], ["O", 0.7655, 0.507, 0.3479], ["Ge", 0.6629, 0.9789, 0.0473], ["O", 0.5984, 0.8472, 0.8054], ["O", 0.382, 0.1869, 0.9611], ["O", 0.0106, 0.0942, 0.9595], ["O", 0.6331, 0.011, 0.1812], ["O", 0.4748, 0.7138, 0.1747], ["O", 0.7204, 0.5432, 0.5384], ["Ga", 0.6724, 0.7334, 0.8513], ["O", 0.0257, 0.6755, 0.9003], ["Ge", 0.7584, 0.1569, 0.3717], ["Ga", 0.4555, 0.3021, 0.4912], ["Ge", 0.3236, 0.0008, 0.3433], ["O", 0.3994, 0.3908, 0.6076], ["O", 0.2555, 0.7683, 0.9297], ["Ge", 0.6282, 0.5197, 0.4254], ["O", 0.1908, 0.1745, 0.8345], ["O", 0.9615, 0.4162, 0.268], ["Ge", 0.0455, 0.3057, 0.2944], ["O", 0.8933, 0.0348, 0.689], ["Ge", 0.0698, 0.2382, 0.5655], ["Ge", 0.8353, 0.1441, 0.6219], ["O", 0.6015, 0.4089, 0.6682], ["O", 0.3914, 0.9485, 0.8222], ["O", 0.2948, 0.2814, 0.4926], ["O", 0.6871, 0.6315, 0.7457], ["Ge", 0.8204, 0.3947, 0.2768], ["O", 0.5845, 0.8487, 0.3203], ["Ge", 0.4525, 0.7932, 0.2922], ["O", 0.3936, 0.3403, 0.1377], ["Ge", 0.25, 0.4038, 0.5786], ["O", 0.4904, 0.5173, 0.7978], ["Ge", 0.4507, 0.2253, 0.0766], ["Ge", 0.6235, 0.5464, 0.6597], ["O", 0.7312, 0.1995, 0.6978], ["O", 0.5488, 0.2055, 0.5468], ["O", 0.6275, 0.178, 0.3231], ["O", 0.6447, 0.8362, 0.0501], ["Ge", 0.9352, 0.9926, 0.0266], ["Ge", 0.9936, 0.9343, 0.6941], ["O", 0.7771, 0.0999, 0.4989], ["O", 0.1822, 0.3486, 0.2621], ["O", 0.9256, 0.8206, 0.744], ["O", 0.3531, 0.4981, 0.2884], ["O", 0.2089, 0.5541, 0.8802], ["Ge", 0.5907, 0.1794, 0.6789], ["O", 0.1854, 0.4602, 0.4602], ["O", 0.195, 0.5292, 0.1091], ["O", 0.2204, 0.9902, 0.973], ["O", 0.5495, 0.677, 0.951], ["O", 0.7934, 0.7454, 0.4243], ["O", 0.3944, 0.52, 0.0126], ["O", 0.8006, 0.7291, 0.9187], ["O", 0.9853, 0.9763, 0.1583], ["O", 0.2518, 0.5278, 0.6551], ["O", 0.5809, 0.0341, 0.9452], ["O", 0.563, 0.0437, 0.7086], ["Ge", 0.1286, 0.0581, 0.8873], ["Ge", 0.2571, 0.4832, 0.9907], ["Ge", 0.3173, 0.8959, 0.9314], ["O", 0.0757, 0.2581, 0.4228], ["O", 0.6238, 0.4672, 0.9817], ["O", 0.7725, 0.3785, 0.1446], ["O", 0.4017, 0.7259, 0.407], ["O", 0.5864, 0.7911, 0.5363], ["O", 0.124, 0.1081, 0.5757], ["Ge", 0.1091, 0.5789, 0.4417], ["Ge", 0.5342, 0.9692, 0.824], ["Ge", 0.5162, 0.7762, 0.0547], ["Ge", 0.4675, 0.3819, 0.7374], ["O", 0.8141, 0.2883, 0.3695], ["O", 0.46, 0.0382, 0.3713], ["O", 0.2175, 0.3476, 0.986], ["O", 0.5913, 0.2563, 0.0648], ["O", 0.5155, 0.2522, 0.7754], ["O", 0.9733, 0.567, 0.4778], ["O", 0.2452, 0.1114, 0.3018], ["O", 0.0317, 0.0146, 0.3788], ["O", 0.5205, 0.5826, 0.5601], ["O", 0.976, 0.8741, 0.9653], ["O", 0.4423, 0.1178, 0.1667], ["Ge", 0.1175, 0.995, 0.4891], ["Ge", 0.5091, 0.5383, 0.9361], ["Ga", 0.2703, 0.2471, 0.3504], ["Ge", 0.9259, 0.7739, 0.8791], ["O", 0.6012, 0.641, 0.3603], ["O", 0.9336, 0.2452, 0.6023], ["O", 0.0496, 0.8992, 0.5686], ["O", 0.0114, 0.1945, 0.2168], ["O", 0.4206, 0.875, 0.0277], ["O", 0.83, 0.0739, 0.2833], ["O", 0.5738, 0.4479, 0.2076], ["Ge", 0.5412, 0.0826, 0.262], ["Ge", 0.219, 0.4948, 0.2423], ["O", 0.1415, 0.3322, 0.6416], ["O", 0.537, 0.4157, 0.4079], ["Ge", 0.6549, 0.7656, 0.412], ["O", 0.1011, 0.9711, 0.7792], ["Ge", 0.2399, 0.6649, 0.6273], ["Ge", 0.4512, 0.3976, 0.2603], ["O", 0.34, 0.3644, 0.8103], ["O", 0.2481, 0.9508, 0.4548], ["O", 0.1291, 0.5868, 0.3008], ["O", 0.1628, 0.726, 0.7276]]}, "structure_after_r2scan": {"lattice_angstrom": [[11.945, 0.074, -0.228], [0.074, 12.821, 0.032], [-0.228, 0.032, 12.378]], "sites_fractional": [["Ge", 0.6382, 0.3857, 0.0944], ["Ge", 0.4643, 0.7046, 0.5205], ["Ge", 0.2694, 0.2775, 0.8685], ["Ga", 0.8476, 0.5953, 0.447], ["Ge", 0.9742, 0.0659, 0.2664], ["O", 0.3781, 0.7092, 0.6288], ["O", 0.4142, 0.279, 0.3469], ["O", 0.1761, 0.6686, 0.5124], ["Ge", 0.1646, 0.6998, 0.8668], ["O", 0.3466, 0.8972, 0.2578], ["O", 0.7906, 0.0122, 0.0233], ["O", 0.767, 0.4991, 0.3473], ["Ge", 0.6548, 0.9736, 0.0466], ["O", 0.5907, 0.86, 0.8019], ["O", 0.3731, 0.2092, 0.9457], ["O", 0.9973, 0.0886, 0.9592], ["O", 0.6224, 0.0008, 0.1792], ["O", 0.462, 0.7215, 0.1669], ["O", 0.7289, 0.5413, 0.5352], ["Ga", 0.6576, 0.7423, 0.8434], ["O", 0.0253, 0.6802, 0.8951], ["Ge", 0.7571, 0.1587, 0.3663], ["Ga", 0.4609, 0.3093, 0.4962], ["Ge", 0.3269, 0.0045, 0.3464], ["O", 0.416, 0.4102, 0.6027], ["O", 0.2274, 0.801, 0.9382], ["Ge", 0.6261, 0.5189, 0.4198], ["O", 0.1615, 0.1907, 0.8384], ["O", 0.9632, 0.408, 0.2741], ["Ge", 0.0475, 0.299, 0.2945], ["O", 0.8982, 0.031, 0.6788], ["Ge", 0.0734, 0.232, 0.5656], ["Ge", 0.8343, 0.1374, 0.6153], ["O", 0.6171, 0.4273, 0.6901], ["O", 0.3763, 0.9553, 0.8181], ["O", 0.3054, 0.2711, 0.5193], ["O", 0.6528, 0.6488, 0.7348], ["Ge", 0.818, 0.3885, 0.2794], ["O", 0.5862, 0.839, 0.3142], ["Ge", 0.4459, 0.7973, 0.2851], ["O", 0.3825, 0.3371, 0.1411], ["Ge", 0.2582, 0.3928, 0.605], ["O", 0.4609, 0.4975, 0.8211], ["Ge", 0.4407, 0.235, 0.0682], ["Ge", 0.6321, 0.5523, 0.6462], ["O", 0.7396, 0.1842, 0.706], ["O", 0.5604, 0.2185, 0.5551], ["O", 0.6259, 0.1822, 0.304], ["O", 0.6431, 0.835, 0.0453], ["Ge", 0.9337, 0.9876, 0.0302], ["Ge", 0.0033, 0.9369, 0.6963], ["O", 0.7655, 0.1007, 0.4934], ["O", 0.1852, 0.3436, 0.2679], ["O", 0.9328, 0.8294, 0.7458], ["O", 0.358, 0.4918, 0.2887], ["O", 0.2393, 0.5873, 0.8989], ["Ge", 0.5932, 0.1826, 0.6874], ["O", 0.2053, 0.448, 0.4749], ["O", 0.1865, 0.516, 0.1129], ["O", 0.226, 0.0155, 0.9797], ["O", 0.5389, 0.6804, 0.9453], ["O", 0.8014, 0.7286, 0.4169], ["O", 0.4054, 0.5188, 0.0362], ["O", 0.7951, 0.7306, 0.9038], ["O", 0.9927, 0.9794, 0.1618], ["O", 0.2414, 0.5175, 0.6755], ["O", 0.5724, 0.0347, 0.9444], ["O", 0.5447, 0.057, 0.7118], ["Ge", 0.1223, 0.0707, 0.892], ["Ge", 0.2635, 0.4949, 0.9989], ["Ge", 0.3075, 0.9125, 0.9322], ["O", 0.0926, 0.2512, 0.4226], ["O", 0.6344, 0.4818, 0.9931], ["O", 0.7764, 0.3693, 0.1449], ["O", 0.3941, 0.7272, 0.3954], ["O", 0.5904, 0.7747, 0.5255], ["O", 0.133, 0.1075, 0.5802], ["Ge", 0.1201, 0.5578, 0.4513], ["Ge", 0.5226, 0.9768, 0.8217], ["Ge", 0.511, 0.7778, 0.0497], ["Ge", 0.4785, 0.3865, 0.7365], ["O", 0.8167, 0.2835, 0.3695], ["O", 0.469, 0.0404, 0.3631], ["O", 0.2185, 0.3746, 0.9525], ["O", 0.5825, 0.2684, 0.0486], ["O", 0.5343, 0.266, 0.7825], ["O", 0.9805, 0.5453, 0.4846], ["O", 0.2452, 0.1146, 0.315], ["O", 0.0321, 0.0172, 0.3865], ["O", 0.5257, 0.5754, 0.5374], ["O", 0.9705, 0.8699, 0.9739], ["O", 0.4373, 0.1253, 0.1512], ["Ge", 0.1273, 0.9975, 0.4957], ["Ge", 0.5095, 0.5412, 0.9455], ["Ga", 0.2641, 0.243, 0.377], ["Ge", 0.924, 0.7793, 0.8778], ["O", 0.6015, 0.6335, 0.3474], ["O", 0.9306, 0.2342, 0.5863], ["O", 0.0664, 0.9028, 0.5761], ["O", 0.0136, 0.1905, 0.219], ["O", 0.4202, 0.8813, 0.0222], ["O", 0.8301, 0.0768, 0.2815], ["O", 0.5757, 0.432, 0.2105], ["Ge", 0.5375, 0.0859, 0.2495], ["Ge", 0.218, 0.4829, 0.2464], ["O", 0.1304, 0.3304, 0.6424], ["O", 0.547, 0.4082, 0.407], ["Ge", 0.6584, 0.7518, 0.4019], ["O", 0.1079, 0.9784, 0.7887], ["Ge", 0.2458, 0.6476, 0.6379], ["Ge", 0.4502, 0.387, 0.2637], ["O", 0.3264, 0.3341, 0.7542], ["O", 0.2608, 0.9543, 0.4607], ["O", 0.1302, 0.5693, 0.3105], ["O", 0.1792, 0.7263, 0.7303]]}, "run_times": ["r²SCAN and HSE06 on the channel's crystal in our DFT code (8 atoms): 8 s on 16 vCPUs (Intel Xeon).", "melt, quench and vibrations of the glass with PET-MAD, 6 runs (115 atoms): 2,161 to 2,364 s each on 4 vCPUs (AMD EPYC).", "r²SCAN relaxation of the glass in our DFT code, 6 runs (115 atoms): 174 to 769 s each on 16 vCPUs (AMD EPYC, Intel Xeon).", "levels of the glass in our DFT code, once with HSE06 and twice with dielectric-dependent PBE0, 6 runs (115 atoms): 509 to 985 s each on 16 vCPUs (AMD EPYC, Intel Xeon).", "melt and quench of the insulator on the channel with PET-MAD, 10 runs (289 atoms): 1,034 to 2,108 s each on 16 vCPUs (AMD EPYC, Intel Xeon).", "r²SCAN relaxation of the stack in our DFT code, 10 runs (385 atoms): 196 to 466 s each on 16 vCPUs (AMD EPYC, Intel Xeon)."]}